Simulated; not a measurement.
{"material": "amorphous Sn₀.₈Zr₀.₂O₂ on monolayer MoSe₂", "family": "amorphous insulators on monolayer channels", "design": {"channel": "MoSe2", "host": "Sn", "guest": "Zr", "share": 0.2, "nitrogen": 0}, "what": "band alignment of amorphous Sn₀.₈Zr₀.₂O₂ and monolayer MoSe₂, as the mean of 16 stacks", "method": "A stack is periodic, with one perfect trigonal prismatic sheet of 12 formula units between the two faces of a film of the insulator. The film was melted and quenched alone by the learned potential PET-MAD, with every mass set to 25 u, and four hydrogens on each face, which extra anions balance (two H₂O in an oxide). Restraints kept it within 21 Å, the anions apart, and each hydrogen on an anion near its face. That potential, with D3's dispersion, laid the sheet on the film and set the stack's height. Then r²SCAN+rVV10 relaxed its atoms for up to about eight steps at Γ, and r²SCAN at one other k-point lined up the sheet and the film's middle by the potentials at their atoms. The insulator's edges are medians over 6 cells of the glass alone, which PET-MAD quenched and r²SCAN relaxed. They are from PBE0 with 1/ε∞ of exact exchange, in one snapshot of PET-MAD's zero-point and 300 K vibrations. The sheet is cut from the 2H crystal, as r²SCAN+rVV10 relaxes that. Its edges are the free sheet's in HSE06, each moved as spin–orbit coupling moves r²SCAN's. The code is our DFT code, but for the crystal, the spin–orbit shifts and the glass's ε∞, which are VASP's. The optical permittivity is from r²SCAN in VASP.", "check_against_measurements": {"summary": "This method failed its check, against 20 barriers for holes by photoemission on MoS₂ and WS₂ of one or more layers. A change of insulator was 1.31 eV off (root mean square), where 0.5 was allowed and predicting no change gives 1.28. The values were 1.0 eV off, and the worst, one each of TiO₂ and ZnO, 2.5 eV. Three changes of channel on silica were 0.95 eV off, against 0.57. Six conduction edges by internal photoemission were from 0.4 eV too low to 1.4 eV too high. These figures are from before hydrogen was tethered to the anions in the melt. The channel's gap, which the barrier for electrons subtracts, is unchecked, as are the density, the permittivity and the bonds.", "properties": {}}, "caveats": ["The barriers rest on the dipoles of the film's faces, which the potential and the assumed amount of hydrogen set, and the standard errors leave that out. The potential feels no long-range field, and nothing keeps a film unpolarised. So a stack's barriers are for the film's middle, between faces whose own can differ by 2 eV. An insulator that is grown on a sheet may meet it quite differently, and its screening of the sheet's gap isn't included.", "A stack has a gap if r²SCAN gives it over 0.3 eV at its one k-point. The others are averaged in, and the mean is unsound if they are the majority.", "By our own rule, a cell is partly crystallised if its cations' strongest Bragg peak is over half a perfect crystal's. Glassy ones have 0.15 to 0.4 of it, and some lie between.", "The hybrid's gaps of these glasses can miss those of real films by about 2 eV either way. Silica's is 9.9 eV against a measured 8.9 (Afanas'ev and Stesmans, 2000).", "The quick quench leaves defects in some films, such as molecules of water, or silicon with under four anions."], "percent_of_stacks_with_a_gap": 93.75, "channel_gap_ev": 1.799, "values": {"electron_barrier_ev": -1.094, "hole_barrier_ev": 2.785, "insulator_gap_ev": 3.49, "density_g_cm3": 5.962, "optical_permittivity": 4.07}, "standard_errors_of_sampling": {"electron_barrier_ev": 0.108, "hole_barrier_ev": 0.117, "insulator_gap_ev": 0.085, "density_g_cm3": 0.078, "optical_permittivity": 0.052}, "standard_deviation_between_stacks_ev": 0.394, "with_the_glass_edges_from": {"r2scan": {"electron_barrier_ev": -1.56, "hole_barrier_ev": 1.83}, "hse06": {"electron_barrier_ev": -1.338, "hole_barrier_ev": 2.633}, "dielectric_dependent_pbe0_at_rest": {"electron_barrier_ev": -1.025, "hole_barrier_ev": 2.99}}, "partly_crystallised_but_counted_with_the_rest": {"stacks": "0 of 16", "cells_of_the_glass": "0 of 6"}, "estimate_for_four_sheets": {"how": "No such stack was calculated. Four free sheets' edges are placed by the potentials at their outermost sheet's atoms, in the monolayer's line-up. They are from a 6×6 k-mesh, which can widen the gap by about 0.1 eV.", "electron_barrier_ev": -1.055, "hole_barrier_ev": 3.006, "channel_gap_ev": 1.539}, "definitions": "The barrier for holes is the channel's valence edge less the insulator's, and that for electrons is the insulator's conduction edge less the channel's. By our own rule, the glass's valence edge passes over one filled level for every 20 anions, which in oxides usually puts it 0.2 to 0.7 eV under the highest, and with nitrogen can put it further. Its conduction edge passes over up to as many empty levels that are spread over fewer than ten atoms.", "run_times": ["r²SCAN and HSE06 on the channel in our DFT code, 2 runs (3 to 12 atoms): 10 to 58 s each on 16 vCPUs (AMD EPYC).", "melt, quench and vibrations of the glass with PET-MAD, 6 runs (105 atoms): 1,659 to 2,196 s each on 4 vCPUs (AMD EPYC).", "r²SCAN relaxation of the glass in our DFT code, 6 runs (105 atoms): 96 to 334 s each on 16 vCPUs (AMD EPYC, Intel Xeon).", "levels of the glass in our DFT code, once with HSE06 and twice with dielectric-dependent PBE0, 6 runs (105 atoms): 301 to 720 s each on 16 vCPUs (AMD EPYC, Intel Xeon).", "melt and quench of the film with PET-MAD, 16 runs (147 atoms): 1,055 to 3,185 s each on 4 vCPUs (AMD EPYC, Intel Xeon).", "relaxation of the sheet on the film with PET-MAD and D3, 16 runs (183 atoms): 414 to 853 s each on 4 vCPUs (AMD EPYC).", "r²SCAN+rVV10 relaxation of the stack in our DFT code, 16 runs (183 atoms): 95 to 271 s each on 16 vCPUs (AMD EPYC, Intel Xeon)."]}